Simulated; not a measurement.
{"series": "Wet etching by H₂O₂, as an oxidant, with 6 further water molecules: MH₂ with two M′H₃ groups, one of which leaves", "what_changes": "the elements M and M′", "about": "These values are gathered from the members' own records, and the series may have further members that aren't given here. A pair of members is compared in the methods that have both. The methods disagree on it if two put it in opposite orders, each by more than any stated margin, and it's otherwise too close to tell if one is within that margin. Signs are counted likewise. A percentage is null where the mean size is within the margin. Agreement between methods doesn't show that they're right.", "quantities": [{"quantity": "the free-energy barrier at 25 °C, in kJ/mol, as the largest rise from the separate reactants, their complex or an intermediate", "methods_and_checks": ["Each cluster is a free molecule, whose name gives the bond that breaks after a dash, or as atoms 1 and 2 of its SMILES, and one step's rate isn't a film's etch rate. The functionals' values are def2-TZVPD single points by PySCF 2.15.1, in SMD water unless another continuum is named, on B3LYP-D4's structures, which a learned potential proposed, and with B3LYP-D4's vibrations. Any CCSD(T) is Psi4 1.11's DLPNO, with MP2's correction to the basis limit and ωB97M-V's solvation. The separate reactants are the cluster alone, and the etchant with its waters, each at 1 mol/L but for water, which is pure. Every method's barrier is along the path whose top is the lowest found by ωB97M-V, though it may start from a minimum beside that path, and every method's highest free energy is on that same path, which needn't be the lowest by the other methods. These calculations missed their check against measurements. ωB97M-V's barriers are 13 kJ/mol (17%) off on average for molecules in water, and order 49 of 53 clearly different pairs rightly, but its differences are about as far off as the measured ones are large. Against films' etch rates it's 27 kJ/mol (30%) off for Si, Ge and their compounds, and 44 (54%) too low for metals' oxides. It orders only 24 of 35 clear pairs of films rightly, and wrongly makes nitride faster than silica in dilute HF, and Ge slower than Si in H₂O₂.", "In our oxidations by peroxides, ωB97M-V is on average 14 kJ/mol (about 12% of the barrier) above CCSD(T) at 100 highest saddles whose O–O is over 1.7 Å, by up to 49, but on average level with it at 292 shorter ones. So a barrier with a long O–O is probably too high, and its choice between two mechanisms with unlike O–O lengths is unreliable.", "The products' complex is the lowest oxidised form that was found, which may lie further steps beyond the last saddle."], "members": [{"member": "SiH₂(SiH₃)–SiH₃", "note": "Oxidation in several steps.", "PBE0-D3(BJ)": 107.2, "r²SCAN-D4": 78.3, "LC-ωPBE-D3(BJ)": 144.3, "ωB97M-V in C-PCM": 133.5}, {"member": "SiH₂(GeH₃)–GeH₃", "note": "Oxidation in several steps. Its record lists a doubt.", "ωB97M-V": 124.8, "PBE0-D3(BJ)": 109.0, "r²SCAN-D4": 77.9, "LC-ωPBE-D3(BJ)": 144.2, "ωB97M-V in C-PCM": 130.1}, {"member": "GeH₂(SiH₃)–SiH₃", "note": "Oxidation in several steps. Its record lists a doubt.", "ωB97M-V": 124.8, "LC-ωPBE-D3(BJ)": 149.9, "ωB97M-V in C-PCM": 137.8}, {"member": "GeH₂(GeH₃)–GeH₃", "note": "Oxidation in one step. Its record lists a doubt.", "ωB97M-V": 177.7, "PBE0-D3(BJ)": 168.7, "LC-ωPBE-D3(BJ)": 204.2, "ωB97M-V in C-PCM": 184.8}]}, {"quantity": "the path's highest free energy above the separate reactants at 25 °C, in kJ/mol", "methods_and_checks": ["Each cluster is a free molecule, whose name gives the bond that breaks after a dash, or as atoms 1 and 2 of its SMILES, and one step's rate isn't a film's etch rate. The functionals' values are def2-TZVPD single points by PySCF 2.15.1, in SMD water unless another continuum is named, on B3LYP-D4's structures, which a learned potential proposed, and with B3LYP-D4's vibrations. Any CCSD(T) is Psi4 1.11's DLPNO, with MP2's correction to the basis limit and ωB97M-V's solvation. The separate reactants are the cluster alone, and the etchant with its waters, each at 1 mol/L but for water, which is pure. Every method's barrier is along the path whose top is the lowest found by ωB97M-V, though it may start from a minimum beside that path, and every method's highest free energy is on that same path, which needn't be the lowest by the other methods. These calculations missed their check against measurements. ωB97M-V's barriers are 13 kJ/mol (17%) off on average for molecules in water, and order 49 of 53 clearly different pairs rightly, but its differences are about as far off as the measured ones are large. Against films' etch rates it's 27 kJ/mol (30%) off for Si, Ge and their compounds, and 44 (54%) too low for metals' oxides. It orders only 24 of 35 clear pairs of films rightly, and wrongly makes nitride faster than silica in dilute HF, and Ge slower than Si in H₂O₂.", "In our oxidations by peroxides, ωB97M-V is on average 14 kJ/mol (about 12% of the barrier) above CCSD(T) at 100 highest saddles whose O–O is over 1.7 Å, by up to 49, but on average level with it at 292 shorter ones. So a barrier with a long O–O is probably too high, and its choice between two mechanisms with unlike O–O lengths is unreliable.", "The products' complex is the lowest oxidised form that was found, which may lie further steps beyond the last saddle."], "members": [{"member": "SiH₂(SiH₃)–SiH₃", "PBE0-D3(BJ)": 107.2, "r²SCAN-D4": 78.3, "LC-ωPBE-D3(BJ)": 144.3, "ωB97M-V in C-PCM": 133.5}, {"member": "SiH₂(GeH₃)–GeH₃", "ωB97M-V": 124.8, "PBE0-D3(BJ)": 109.0, "r²SCAN-D4": 77.9, "LC-ωPBE-D3(BJ)": 144.2, "ωB97M-V in C-PCM": 130.1}, {"member": "GeH₂(SiH₃)–SiH₃", "ωB97M-V": 124.8, "LC-ωPBE-D3(BJ)": 149.9, "ωB97M-V in C-PCM": 137.8}, {"member": "GeH₂(GeH₃)–GeH₃", "ωB97M-V": 177.7, "PBE0-D3(BJ)": 168.7, "LC-ωPBE-D3(BJ)": 204.2, "ωB97M-V in C-PCM": 184.8}]}, {"quantity": "the free energy of the whole reaction with the neutral reagent, between separate molecules with no explicit water at 25 °C, in kJ/mol", "methods_and_checks": ["Each cluster is a free molecule, whose name gives the bond that breaks after a dash, or as atoms 1 and 2 of its SMILES, and one step's rate isn't a film's etch rate. The functionals' values are def2-TZVPD single points by PySCF 2.15.1, in SMD water unless another continuum is named, on B3LYP-D4's structures, which a learned potential proposed, and with B3LYP-D4's vibrations. Any CCSD(T) is Psi4 1.11's DLPNO, with MP2's correction to the basis limit and ωB97M-V's solvation. The separate reactants are the cluster alone, and the etchant with its waters, each at 1 mol/L but for water, which is pure.", "Against eight measured equilibria, ωB97M-V's net reactions are 28 kJ/mol (109%) too favourable for the four in which HF replaces a borate's OH, and 6 (47%) off on average for the rest."], "members": [{"member": "SiH₂(SiH₃)–SiH₃", "ωB97M-V": -490.0, "PBE0-D3(BJ)": -463.2, "r²SCAN-D4": -476.5, "LC-ωPBE-D3(BJ)": -479.0, "CCSD(T)": -498.5, "ωB97M-V in C-PCM": -492.0}, {"member": "SiH₂(GeH₃)–GeH₃", "ωB97M-V": -418.2, "PBE0-D3(BJ)": -396.6, "r²SCAN-D4": -407.6, "LC-ωPBE-D3(BJ)": -411.7, "CCSD(T)": -424.5, "ωB97M-V in C-PCM": -415.4}, {"member": "GeH₂(SiH₃)–SiH₃", "ωB97M-V": -418.4, "PBE0-D3(BJ)": -397.1, "r²SCAN-D4": -407.7, "LC-ωPBE-D3(BJ)": -411.7, "CCSD(T)": -424.4, "ωB97M-V in C-PCM": -416.4}, {"member": "GeH₂(GeH₃)–GeH₃", "ωB97M-V": -341.5, "PBE0-D3(BJ)": -325.2, "r²SCAN-D4": -334.5, "LC-ωPBE-D3(BJ)": -339.6, "CCSD(T)": -347.4, "ωB97M-V in C-PCM": -335.0}], "agreement": {"margin": 4.0, "all methods": {"on_each_member's_sign": {"agree": 4, "disagree": 0}, "on_each_pair's_order": {"agree": 5, "disagree": 0, "too_close_to_tell": 1}}, "PBE0-D3(BJ) against ωB97M-V": {"on_each_member's_sign": {"agree": 4, "disagree": 0}, "on_each_pair's_order": {"agree": 5, "disagree": 0, "too_close_to_tell": 1}, "mean_difference": 21.5, "mean_absolute_difference_as_percent_of_the_mean_size": 5.2, "mean_absolute_difference_in_changes_between_members_as_percent_of_their_mean_size": 7.1}, "r²SCAN-D4 against ωB97M-V": {"on_each_member's_sign": {"agree": 4, "disagree": 0}, "on_each_pair's_order": {"agree": 5, "disagree": 0, "too_close_to_tell": 1}, "mean_difference": 10.4, "mean_absolute_difference_as_percent_of_the_mean_size": 2.5, "mean_absolute_difference_in_changes_between_members_as_percent_of_their_mean_size": 4.4}, "LC-ωPBE-D3(BJ) against ωB97M-V": {"on_each_member's_sign": {"agree": 4, "disagree": 0}, "on_each_pair's_order": {"agree": 5, "disagree": 0, "too_close_to_tell": 1}, "mean_difference": 6.52, "mean_absolute_difference_as_percent_of_the_mean_size": 1.6, "mean_absolute_difference_in_changes_between_members_as_percent_of_their_mean_size": 6.2}, "CCSD(T) against ωB97M-V": {"on_each_member's_sign": {"agree": 4, "disagree": 0}, "on_each_pair's_order": {"agree": 5, "disagree": 0, "too_close_to_tell": 1}, "mean_difference": -6.67, "mean_absolute_difference_as_percent_of_the_mean_size": 1.6, "mean_absolute_difference_in_changes_between_members_as_percent_of_their_mean_size": 1.8}, "ωB97M-V in C-PCM against ωB97M-V": {"on_each_member's_sign": {"agree": 4, "disagree": 0}, "on_each_pair's_order": {"agree": 5, "disagree": 0, "too_close_to_tell": 1}, "mean_difference": 2.33, "mean_absolute_difference_as_percent_of_the_mean_size": 0.8, "mean_absolute_difference_in_changes_between_members_as_percent_of_their_mean_size": 5.9}}}]}